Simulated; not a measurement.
{"formula": "TaVGe", "space_group": "P4/nmm", "property": "magnetic ground state among collinear orders", "method": {"name": "r²SCAN", "program": "dft", "known_error": "On metals of V to Ni other than oxides and halides in our tests, it told rightly whether a magnet has a net moment or is an antiferromagnet in 82 of 96, made strong magnets' net moments 14% too large on average, and gave moments to 13 of 22 that have no magnetic order. Its competing phases and elements may have used any of our builds. Put on one zero, their energies agreed within 0.13 meV per atom in nine of ten, but about one magnetic run in fifty ended in another state."}, "notes": ["The moments are spins alone, and a site's is that within a sphere whose radius is about 0.4 of its atom's shortest bond.", "The values with spin–orbit coupling rest on a further run, with no atom moved and the spins started along c. All the others leave it out.", "Plain r²SCAN's moments in the antiferromagnetic metals that we tested were about right where the measured ones are large, but 1 to 2 μB too high where those are about 2 μB or less. Plain r²SCAN also gives moments, small or large, to many metals that have no magnetic order."], "caution": "Some of these results are doubtful; see the notes after them.", "structure": {"origin_choice": 2, "cell": {"a": 3.587, "c": 7.069}, "sites": [["Ta", "2c", 0.25, 0.25, 0.3632], ["V", "2a", 0.75, 0.25, 0], ["Ge", "2c", 0.25, 0.25, 0.7425]], "relaxed_in": "r²SCAN", "starting_structure": "a calculated one from the Open Quantum Materials Database"}, "values": {"magnetic_order": "antiferromagnetic", "kind_of_order_is_decided_in_this_method": false, "net_moment_μB_per_formula_unit": 0.0, "site_moments_μB": {"V": [0.45, -0.45]}, "with_spin_orbit": {"sizes_of_spin_moments_μB": {"V": 0.52}}, "without_it_on_the_same_k_points": {"sizes_of_spin_moments_μB": {"V": 0.52}}, "list_of_orders": [{"order": "the ground state's order (spins opposed in all of the V–V pairs at 2.54 Å)", "energy_meV_per_magnetic_atom": -3.3}, {"order": "no moments", "energy_meV_per_magnetic_atom": 0}]}, "ground_state": {"method": "r²SCAN", "program": "dft", "energy_above_hull_meV_per_atom": 43}, "notes_on_the_results": {"notes": ["By their coarse meshes of k-points, the list's energies can be several meV off.", "In a separate calculation of its elastic constants at 0 K, a strain lowered the structure's energy, so it came out mechanically unstable. These values are for it undistorted.", "The crystal lies 43 meV per atom above another structure of this formula, one built by analogy with a form of TaFeGe, in space group Pnma.", "The magnetic order is undecided, since the lowest states are too close to rank with confidence. The values are for one of them. Spins are opposed in all of the V–V pairs at 2.54 Å and in none at 3.59 Å. The spins form alternating (100) layers, 1.8 Å apart. Only some starts reach its moments, and DFT often gives such a metal moments that the real one lacks, so this one's may not be real.", "This is the lowest state found from 11 collinear starts. The list's distances and energies, per V, are from rougher runs with fewer k-points, on the structure relaxed from parallel spins. With the full k-points, and relaxed only where that promised a gain, this state lies 1.7 meV per V below the state without moments. Relaxing this order promised next to no gain, so its structure is the one to which the parallel start relaxed."]}}